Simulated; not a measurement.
{"formula": "RbCu4S3", "space_group": "P4/mmm", "property": "plasma frequency and Fermi velocity", "method": {"name": "r²SCAN", "program": "The DFT code and BoltzTraP2 26.3.1", "known_error": "In our tests on 28 metals, its plasma frequencies missed the measured ones by 13% in the median and were mostly too high, most of all in the magnets Fe and FeSn, at 1.7 and 2.6 times the measured."}, "notes": ["BoltzTraP2 interpolated the bands from 355 irreducible k-points. The sums over the Fermi surface are at 300 K, without spin–orbit coupling. The plasma frequency is Drude's, unscreened. All electrons are taken to have one mean free path λ, which isn't calculated. Correlations that make electrons heavier are left out."], "values": {"plasma_frequency_eV": 2.12, "rms_fermi_velocity_1e5_m_per_s": 2.63, "resistivity_times_mean_free_path_1e-16_ohm_m2": 29.9, "lowest_plasma_frequency_eV": 0.96, "highest_plasma_frequency_eV": 2.51, "resistivity_times_mean_free_path_along_best_axis_1e-16_ohm_m2": 21.9, "resistivity_times_mean_free_path_along_worst_axis_1e-16_ohm_m2": 114}, "structure": {"cell": {"a": 3.892, "c": 9.483}, "sites": [["Rb", "1a", 0, 0, 0], ["Cu", "4i", 0, 0.5, 0.3454], ["S", "1b", 0, 0, 0.5], ["S", "2h", 0.5, 0.5, 0.2169]], "relaxed_in": "r²SCAN", "starting_structure": "a calculated one from the Materials Project"}, "ground_state": {"method": "r²SCAN", "program": "dft", "energy_above_hull_meV_per_atom": 10, "magnetic_order": "none"}, "notes_on_the_results": {"notes": ["The plasma frequency is 2.51 eV in the ab plane and 0.96 along c, with a root mean square of 2.12. On their own k-mesh, these sums have 0.45 states per eV and atom at the Fermi level.", "The resistivity times λ is 21.9 × 10⁻¹⁶ Ω m² in the ab plane and 114 along c, with a harmonic mean of 29.9."]}, "run_times": {"this_property": ["r²SCAN single point with band energies, 2 runs (8 atoms, 294 k-points): 12 s (bands at 60 k-points) and 18 s (bands at 147 k-points) on 4 vCPUs (AMD EPYC).", "r²SCAN single point with band energies, 3 runs (8 atoms, 294 k-points): from 8 s to 14 s (both of those: bands at 320 k-points) on 16 vCPUs (AMD EPYC), summing to 34 s.", "BoltzTraP2, band interpolation and Boltzmann transport, 3 runs (8 atoms, 5 bands): from 3 s (60 irreducible k-points) to 5 s (355 irreducible k-points) on 4 vCPUs (AMD EPYC), summing to 11 s.", "Together these used 12 vCPU-minutes."]}}